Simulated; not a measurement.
{"formula": "Li2FeBr4", "space_group": "Cmmm", "property": "infrared spectrum", "method": {"name": "r²SCAN+U (U = 2.5 eV on Fe), from the harmonic vibrations at Γ and the Born charges, with those charges from Berry phases, and with the electronic permittivity in HSE06", "program": "dft", "known_error": "In our tests of r²SCAN on 200 measured infrared and Raman lines of 41 crystals, half of the frequencies were within 1.6% and nine in ten within 7%, soft ones worst, but no intensity was compared with a measurement; none of those tests was on a magnet."}, "notes": ["By symmetry, the optical modes are 2Ag + 2B1g + B2g + B3g, seen in Raman spectra alone; 3B1u + 4B2u + 4B3u, seen in infrared spectra alone; and Au, seen in neither.", "Only a few kinds of bond are examined in naming a mode's motion, so it may also stretch others.", "The lines are at their harmonic, transverse frequencies. Stability away from Γ wasn't calculated. Intensities are areas, averaged over directions and for a mole of the formula as it's written. A relative one has the largest as 100, and is null where symmetry forbids the line. Brackets give the direction of the field that is absorbed. Only the main shares of the kinetic energy are given.", "The remaining notes are on the crystal's structure and ground state.", "In our tests on five chlorides and bromides, the gap in r²SCAN with a U was up to 1.5 eV too narrow.", "r²SCAN+U can choose the wrong magnetic order, or give one to a crystal that really has none."], "caution": "Some of these results are doubtful; see the notes after them.", "structure": {"cell": {"a": 7.832, "b": 10.814, "c": 3.877}, "sites": [["Li", "4e", 0.25, 0.25, 0], ["Fe", "2c", 0.5, 0, 0.5], ["Br", "4g", 0.2649, 0, 0], ["Br", "4j", 0, 0.2579, 0.5]], "relaxed_in": "r²SCAN+U (U = 2.5 eV on Fe)", "starting_structure": "a calculated one from the Materials Project"}, "values": {"infrared_active_lines": 11, "strongest_line_cm-1": 195, "its_intensity_km_per_mol": 474, "total_intensity_km_per_mol": 1726, "highest_polar_longitudinal_frequency_cm-1": 318, "lines": [{"frequency_cm-1": 70, "symmetry": "B1g", "relative_intensity": null, "raman_active": true, "kinetic_energy": "Br 100%"}, {"frequency_cm-1": 71, "symmetry": "B3g", "relative_intensity": null, "raman_active": true, "kinetic_energy": "Br 100%"}, {"frequency_cm-1": 77, "symmetry": "B3u (∥ a)", "relative_intensity": 0, "raman_active": false, "kinetic_energy": "Br 75%"}, {"frequency_cm-1": 81, "symmetry": "B1u (∥ c)", "relative_intensity": 0, "raman_active": false, "kinetic_energy": "Br 77%, Fe 17%"}, {"frequency_cm-1": 86, "symmetry": "B2g", "relative_intensity": null, "raman_active": true, "kinetic_energy": "Br 100%"}, {"frequency_cm-1": 101, "symmetry": "Ag", "relative_intensity": null, "raman_active": true, "kinetic_energy": "Br 100%"}, {"frequency_cm-1": 112, "symmetry": "B2u (∥ b)", "relative_intensity": 0, "raman_active": false, "kinetic_energy": "Br 63%, Fe 27%"}, {"frequency_cm-1": 130, "symmetry": "B1g", "relative_intensity": null, "raman_active": true, "kinetic_energy": "Br 100%"}, {"frequency_cm-1": 146, "symmetry": "B3u (∥ a)", "relative_intensity": 28, "raman_active": false, "kinetic_energy": "Li 64%, Br 22%", "motion": "stretches Li–Br"}, {"frequency_cm-1": 149, "symmetry": "B1u (∥ c)", "relative_intensity": 72, "raman_active": false, "kinetic_energy": "Fe 61%, Br 26%", "motion": "stretches Fe–Br"}, {"frequency_cm-1": 149, "symmetry": "Ag", "relative_intensity": null, "raman_active": true, "kinetic_energy": "Br 100%"}, {"frequency_cm-1": 156, "symmetry": "B1u (∥ c)", "relative_intensity": 50, "raman_active": false, "kinetic_energy": "Li 77%", "motion": "stretches Li–Br"}, {"frequency_cm-1": 160, "symmetry": "B3u (∥ a)", "relative_intensity": 82, "raman_active": false, "kinetic_energy": "Fe 41%, Li 41%, Br 18%", "motion": "stretches Li–Br and Fe–Br"}, {"frequency_cm-1": 164, "symmetry": "B2u (∥ b)", "relative_intensity": 27, "raman_active": false, "kinetic_energy": "Fe 46%, Br 43%", "motion": "stretches Fe–Br"}, {"frequency_cm-1": 174, "symmetry": "Au", "relative_intensity": null, "raman_active": false, "kinetic_energy": "Li 100%", "motion": "stretches Li–Br"}, {"frequency_cm-1": 195, "symmetry": "B2u (∥ b)", "relative_intensity": 100, "raman_active": false, "kinetic_energy": "Li 89%", "motion": "stretches Li–Br"}, {"frequency_cm-1": 279, "symmetry": "B3u (∥ a)", "relative_intensity": 2, "raman_active": false, "kinetic_energy": "Li 81%, Fe 16%", "motion": "stretches Li–Br"}, {"frequency_cm-1": 311, "symmetry": "B2u (∥ b)", "relative_intensity": 2, "raman_active": false, "kinetic_energy": "Li 86%", "motion": "stretches Li–Br"}]}, "ground_state": {"method": "r²SCAN+U", "program": "dft", "energy_above_hull_meV_per_atom": 2, "magnetic_order": "antiferromagnetic"}, "notes_on_the_results": {"notes": ["Those differ slightly, which adds to the error of any difference between the runs, and can by itself fail a check.", "The field's k-mesh was a little too coarse. So HSE06's response is corrected by half of the change that PBEsol+U shows from that mesh to a converged one, since HSE06's electronic permittivity changed by about that share in our tests. Uncorrected, the mean electronic permittivity is 3.37. In our tests HSE06's electronic permittivity was 5% below the measured one in MnO, and 7 to 25% below PBEsol+U's in four oxides.", "The second strongest line, at 160 cm⁻¹, is 82% as strong as the strongest, so a small error could make them change places.", "The Born charges, as means over directions and each element's atoms, are 1.22 for Li, 2.06 for Fe and −1.12 for Br. A line's dipole needn't follow from the mean Born charges, since their principal values run from 0.90 to 1.55 for Li and from 1.55 to 2.35 for Fe."]}, "run_times": {"this_property": ["r²SCAN+U finite-difference Γ-point phonons with their ground state (14 atoms, 36 k-points, spin-polarised): 3.1 min on 16 vCPUs (AMD EPYC).", "r²SCAN+U single point with Berry-phase polarisation, 8 runs (14 atoms, 54 k-points, spin-polarised): 13 to 70 s each on 4 vCPUs (AMD EPYC), summing to 3.9 min.", "r²SCAN+U single point with Berry-phase polarisation, 3 runs (14 atoms, 54 k-points, spin-polarised): 26 to 40 s each on 16 vCPUs (AMD EPYC), summing to 98 s.", "HSE06 single point (14 atoms, 8 k-points, spin-polarised): 83 s on 16 vCPUs (AMD EPYC).", "HSE06 DFPT permittivity and Born charges with their ground state (14 atoms, 8 k-points, spin-polarised): 12 min on 16 vCPUs (AMD EPYC).", "PBEsol+U single point, 5 runs (14 atoms, spin-polarised): from 8 s (16 k-points, light settings) to 20 s (120 k-points) on 4 vCPUs (AMD EPYC), summing to 58 s.", "PBEsol+U search for the lowest filling of the orbitals, 2 runs (14 atoms, 8 k-points, spin-polarised, light settings): 8 s to 1.7 min each on 4 vCPUs (AMD EPYC).", "PBEsol+U single point with band energies, 2 runs (14 atoms, 120 k-points, spin-polarised): 11 s (bands at 28 k-points) and 15 s (bands at 71 k-points) on 16 vCPUs (AMD EPYC).", "PBEsol+U single point with band energies (14 atoms, 120 k-points, bands at 8 k-points, spin-polarised): 20 s on 4 vCPUs (AMD EPYC).", "PBEsol+U DFPT permittivity and Born charges with their ground state (14 atoms, 8 k-points, spin-polarised): 73 s on 4 vCPUs (AMD EPYC).", "PBEsol+U DFPT permittivity and Born charges with their ground state (14 atoms, 48 k-points, further k-points of its own for the field's response, spin-polarised): 42 s on 16 vCPUs (AMD EPYC).", "Together these used 5.7 vCPU-hours."]}}